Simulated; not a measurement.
{"formula": "Y2GaSi", "space_group": "Amm2", "property": "electric field gradients and quadrupole couplings", "method": {"name": "r²SCAN", "program": "dft", "known_error": "In our tests on 74 crystals, none a known magnet or with a U, 83 quadrupole couplings lay typically 10% from the measured ones, but small ones can be far off, and in four salts with nearly degenerate d orbitals Fe's Mössbauer splittings were mostly 1.6 to 3 times too large."}, "notes": ["The gradients are for atoms at rest. Vzz is the tensor's principal value of largest size. A coupling is the size of eQVzz/h, for the isotope's tabulated quadrupole moment Q (Stone, IAEA, INDC(NDS)-0833, 2021). A site's number counts its element's sites in the structure's order.", "The gradients are those of the magnetic state, whose order, uneven filling of the orbitals or slight distortion can give a site a gradient or an asymmetry that the structure's symmetry forbids. Where it makes a site's atoms differ, the largest is given. An NQR line leaves out the hyperfine field of that order, which would split it."], "caution": "Some of these results are doubtful; see the notes after them.", "structure": {"cell": {"a": 3.945, "b": 4.298, "c": 10.751}, "sites": [["Y", "2a", 0, 0, 0], ["Y", "2b", 0.5, 0, 0.2826], ["Ga", "2a", 0, 0, 0.7148], ["Si", "2b", 0.5, 0, 0.5674]], "relaxed_in": "r²SCAN", "starting_structure": "a calculated one from the Open Quantum Materials Database"}, "values": {"sites": {"Y1": {"Vzz_1e21_V_per_m2": 1.33, "asymmetry": 0.49}, "Y2": {"Vzz_1e21_V_per_m2": -2.76, "asymmetry": 0.48}, "Ga": {"Vzz_1e21_V_per_m2": -4.3, "asymmetry": 0.94, "Vzz_axis": "along b", "isotope": "69Ga", "quadrupole_coupling_size_MHz": 17.8, "highest_NQR_line_MHz": 10.1}, "Si": {"Vzz_1e21_V_per_m2": -1.85, "asymmetry": 0.48}}}, "ground_state": {"method": "r²SCAN", "program": "dft", "energy_above_hull_meV_per_atom": 0, "magnetic_order": "antiferromagnetic"}, "notes_on_the_results": {"notes": ["By Löwdin's projections, Ga's p orbital along the axis of Vzz holds 0.96 electrons, and the two across it 0.80 each on average. These counts move charge from anions to cations, so they compare only between sites with like neighbours, and to about 0.03 electron. In our tests an imbalance of under 0.2 electron followed the gradient poorly.", "At Y1, Y2 and Si, a coarser mesh of k-points may change the gradient by up to a quarter, or by 0.04 × 10²¹ V/m² where it is small.", "Where the asymmetry is near 1, Vzz's sign and axis say little.", "The remaining notes are on the crystal's structure and ground state.", "Only some starts reach its moments, and DFT often gives such a metal moments that the real one lacks, so this one's may not be real."]}, "run_times": {"this_property": ["r²SCAN single point with electric field gradients, 2 runs (8 atoms, spin-polarised): 41 s (1,040 k-points) and 86 s (2,240 k-points) on 16 vCPUs (AMD EPYC).", "r²SCAN single point (8 atoms, 1,152 k-points, spin-polarised): 55 s on 16 vCPUs (AMD EPYC).", "Together these used 49 vCPU-minutes."]}}